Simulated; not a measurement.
{"material": "amorphous SiO₂/largely crystalline HfO₂ with an oxide layer of 75% Mg and 25% Ba", "family": "dipole layers between amorphous silica and largely crystalline hafnia", "design": {"dopant": "Mg", "codopant": "Ba", "share": 25}, "added_cations_1e14_per_cm2": {"Ba": 1.81, "Mg": 5.44}, "method": "Learned potentials made this structure. NEP89 quenched the two films, and PET-MAD relaxed them, and then, with every mass set to 25 u, melted the middle of the stack at 5000 K, held it at 3200 K for 4.5 ps, cooled it to 1400 K in 9 ps and then to 100 K, and relaxed it. r²SCAN at 500 eV (PAW, Γ point, dipole correction) then relaxed it for up to 12 steps, towards 0.12 eV/Å. Atoms tagged 0 stayed where the potentials put them, and those tagged 2 moved as one body. The undoped stacks' and crystalline oxides' values were calculated beforehand in the DFT code, with the same PAW files. A threshold shift is the vacuum step of a blank, which is the same stack with a layer of HfO₂, less this stack's.", "check_against_measurements": "This method missed its check: for six elements, differences between mean shifts were 0.32 V off, where 0.25 was allowed and predicting no change gives 0.44. That supports a large change's direction, and not its size. The other quantities are unchecked. No measured shift was compared for Ba.", "limits": "There is no silicon channel, gate metal or fixed charge, and the layer was put at the interface by hand. The potentials have no explicit long-range electrostatics. PET-MAD's energies favour large dipoles more than r²SCAN's do, so it probably exaggerates differences between layers. The slab's free faces can set its gap. The melt's height is fixed by an assumed volume for each oxide, which the added thickness mostly repeats.", "note": "This is one small glass. Its step scatters from glass to glass by 0.6 to 1.2 V, depending on the layer, so only the mean of many is a prediction. A state's shares are as the DFT code divides it among the atoms, and another division would give other shares.", "zero_of_the_shifts": "The blank only adds HfO₂ to HfO₂, which should shift nothing, yet its vacuum step lies 0.26 ± 0.05 V from that of the stack with no layer, for an unknown cause. So the zero of these shifts is unsure by about that much, and those from the blank were mostly more negative than the measured ones.", "threshold_shift_of_all_cells_V": {"mean": -0.705, "standard_error": 0.079, "cells": 128, "mean_from_the_stack_with_no_layer": -0.441}, "r2SCAN": {"vacuum_step_hafnia_less_silica_eV": -0.068, "slab_gap_eV": 3.68, "highest_filled_state_shares": {"Si": 0.0, "O": 0.96, "Hf": 0.04, "Mg": 0.0, "Ba": 0.0}, "lowest_empty_state_shares": {"Si": 0.12, "O": 0.63, "Hf": 0.01, "Mg": 0.15, "Ba": 0.08}, "threshold_shift_V": -1.533, "largest_force_left_eV_per_angstrom": 0.12, "dopants": {"Ba": {"effective_coordination_number": 4.71, "oxygen_bond_angstrom": 2.724, "share_of_its_oxygens_on_Si": 0.55, "share_of_its_oxygens_on_Hf": 0.55}, "Mg": {"effective_coordination_number": 3.99, "oxygen_bond_angstrom": 2.032, "share_of_its_oxygens_on_Si": 0.71, "share_of_its_oxygens_on_Hf": 0.38}}, "Si_O_Si_bridges": 42, "oxygens_on_one_Si": 13, "O_O_bonds": 0}, "structure_from_the_learned_potentials": {"cell_angstrom": [10.5, 10.5, 28.0], "elements": "Si Si Si Si O Si O O O O O O O O Si O Si O O O O Si Si O Si O Si Si O Si O Si O O Si O O Si Si O Si O O O Si O Si O O O O O O O O Si O O O Si O O O O O O Si O O O Si O O O O Hf Hf Hf O O Hf O Hf O Hf O O Hf O O Hf Hf O O Hf Hf O O Hf Hf O O O O Hf O O Hf O Hf O O Hf O O O O O O O Hf O O O O Hf Hf O O O O O Hf Hf O O O O O O O O Hf Hf Mg Mg Mg O O O O Mg Mg O Ba Mg O O Ba O", "tags": "1011010101001010100110011001000000101001000111001101111100101101010111101222222221111221111221211111112211122121212122121112112122111222121222221111111111111111", "positions_angstrom": [[8.711, 9.173, 13.774], [0.029, 0.477, 6.029], [5.302, 1.232, 13.519], [1.293, 1.0, 9.638], [0.359, 4.674, 5.39], [9.009, 2.278, 10.751], [9.82, 3.483, 7.412], [10.404, 1.764, 10.096], [0.684, 6.24, 7.6], [7.558, 8.322, 14.466], [0.181, 1.954, 5.378], [3.672, 9.9, 7.681], [10.043, 7.406, 9.921], [10.15, 7.222, 5.401], [4.442, 3.991, 9.311], [7.643, 7.976, 5.479], [10.306, 6.109, 8.979], [6.54, 6.491, 7.277], [8.519, 3.264, 5.109], [5.201, 10.378, 9.87], [2.244, 6.559, 11.226], [5.299, 6.483, 8.289], [2.772, 0.63, 7.08], [6.602, 2.255, 13.473], [8.219, 1.886, 13.183], [7.267, 3.893, 7.331], [9.726, 9.904, 8.55], [1.911, 5.02, 10.768], [4.418, 3.445, 7.781], [9.18, 8.419, 5.906], [9.658, 9.838, 5.23], [4.358, 3.107, 6.21], [4.987, 6.878, 5.198], [2.139, 1.494, 8.308], [9.342, 3.818, 15.489], [1.559, 10.446, 6.238], [0.813, 8.823, 11.605], [0.732, 6.16, 5.97], [6.57, 6.749, 5.689], [5.208, 7.978, 8.918], [3.713, 6.039, 5.861], [9.44, 8.628, 7.525], [3.912, 6.239, 7.465], [4.888, 2.988, 10.454], [4.262, 9.288, 9.117], [2.039, 4.068, 12.054], [8.556, 4.02, 8.286], [9.779, 0.637, 7.474], [6.111, 0.281, 17.376], [9.412, 3.085, 17.017], [2.232, 6.563, 5.468], [2.242, 1.12, 10.927], [5.436, 5.325, 9.4], [8.752, 8.666, 12.158], [8.312, 3.214, 9.653], [9.845, 8.626, 10.947], [7.074, 5.351, 5.038], [8.817, 5.601, 8.609], [7.907, 1.231, 11.373], [9.993, 3.36, 5.801], [0.477, 5.028, 9.993], [3.058, 8.839, 10.129], [3.708, 4.437, 5.513], [0.731, 10.009, 9.194], [3.584, 1.677, 6.121], [9.254, 2.884, 12.253], [7.146, 3.866, 5.707], [2.96, 4.571, 9.628], [3.141, 8.4, 12.822], [8.882, 9.672, 9.929], [2.354, 8.181, 11.457], [5.812, 2.971, 5.476], [0.67, 2.826, 18.945], [0.748, 6.665, 22.909], [7.751, 6.664, 22.902], [4.251, 0.046, 21.431], [6.0, 2.71, 22.532], [7.75, 0.048, 21.433], [6.0, 4.181, 21.139], [9.503, 6.709, 20.946], [9.5, 2.71, 22.538], [4.126, 8.078, 18.693], [4.446, 9.544, 17.332], [7.821, 2.759, 19.039], [3.035, 1.874, 15.517], [6.002, 6.708, 20.946], [9.501, 4.181, 21.148], [4.29, 4.246, 17.423], [9.513, 5.452, 17.703], [4.051, 3.652, 15.399], [7.81, 9.518, 17.667], [7.751, 5.296, 21.429], [7.746, 3.858, 22.959], [0.876, 5.528, 19.349], [0.751, 5.298, 21.434], [7.667, 4.305, 17.712], [4.23, 0.286, 19.267], [8.948, 7.923, 16.97], [0.76, 4.329, 17.602], [2.431, 1.531, 18.811], [9.3, 0.366, 17.071], [8.411, 0.324, 13.699], [2.497, 1.461, 20.949], [2.499, 9.434, 21.148], [9.543, 1.548, 18.759], [0.758, 0.353, 19.298], [4.704, 0.641, 14.916], [0.748, 0.048, 21.434], [6.002, 1.458, 20.949], [5.997, 6.955, 18.807], [2.497, 6.712, 20.951], [3.975, 2.024, 12.94], [4.25, 5.296, 21.43], [8.065, 4.834, 15.577], [4.252, 6.663, 22.904], [7.778, 8.117, 19.188], [9.499, 9.432, 21.143], [4.251, 3.856, 22.957], [4.313, 5.548, 19.23], [6.001, 9.43, 21.142], [5.971, 1.699, 18.825], [6.21, 8.267, 17.134], [7.538, 5.546, 19.303], [0.75, 1.415, 22.909], [6.021, 5.664, 17.18], [9.592, 7.088, 18.772], [2.5, 2.71, 22.534], [7.842, 0.267, 19.31], [7.749, 9.106, 22.959], [0.747, 9.108, 22.96], [0.923, 7.891, 18.289], [6.03, 3.118, 17.311], [2.501, 6.823, 18.886], [2.499, 7.96, 22.536], [4.251, 9.105, 22.958], [0.75, 3.858, 22.962], [1.418, 1.544, 14.44], [7.75, 1.415, 22.908], [3.676, 8.644, 15.755], [4.25, 1.414, 22.903], [2.5, 4.182, 21.145], [9.5, 1.461, 20.952], [6.001, 7.958, 22.532], [9.499, 7.959, 22.532], [1.854, 2.197, 12.584], [6.825, 10.165, 11.033], [4.358, 9.227, 14.039], [4.157, 2.813, 18.889], [2.498, 5.575, 17.269], [2.917, 0.5, 17.04], [2.342, 2.944, 17.134], [7.476, 6.975, 15.901], [10.083, 0.706, 15.208], [10.149, 9.274, 14.486], [1.242, 7.631, 15.535], [4.22, 1.259, 10.939], [0.296, 4.514, 15.475], [9.009, 2.475, 14.594], [4.53, 4.534, 13.013], [5.538, 10.424, 12.586]]}, "structure_after_r2SCAN": {"cell_angstrom": [10.5, 10.5, 28.0], "elements": "Si Si Si Si O Si O O O O O O O O Si O Si O O O O Si Si O Si O Si Si O Si O Si O O Si O O Si Si O Si O O O Si O Si O O O O O O O O Si O O O Si O O O O O O Si O O O Si O O O O Hf Hf Hf O O Hf O Hf O Hf O O Hf O O Hf Hf O O Hf Hf O O Hf Hf O O O O Hf O O Hf O Hf O O Hf O O O O O O O Hf O O O O Hf Hf O O O O O Hf Hf O O O O O O O O Hf Hf Mg Mg Mg O O O O Mg Mg O Ba Mg O O Ba O", "tags": "1011010101001010100110011001000000101001000111001101111100101101010111101222222221111221111221211111112211122121212122121112112122111222121222221111111111111111", "positions_angstrom": [[8.801, 9.148, 13.698], [0.029, 0.477, 6.029], [5.466, 1.202, 13.432], [1.312, 1.004, 9.642], [0.359, 4.674, 5.39], [9.053, 2.304, 10.711], [9.82, 3.483, 7.412], [10.446, 1.812, 10.047], [0.684, 6.24, 7.6], [7.642, 8.298, 14.376], [0.181, 1.954, 5.378], [3.672, 9.9, 7.681], [10.08, 7.41, 9.877], [10.15, 7.222, 5.401], [4.451, 3.993, 9.302], [7.643, 7.976, 5.479], [10.32, 6.088, 8.983], [6.54, 6.491, 7.277], [8.519, 3.264, 5.109], [5.262, 10.394, 9.798], [2.279, 6.599, 11.147], [5.299, 6.483, 8.289], [2.772, 0.63, 7.08], [6.737, 2.25, 13.395], [8.346, 1.867, 13.129], [7.267, 3.893, 7.331], [9.726, 9.904, 8.55], [1.957, 5.044, 10.756], [4.418, 3.445, 7.781], [9.18, 8.419, 5.906], [9.658, 9.838, 5.23], [4.358, 3.107, 6.21], [4.987, 6.878, 5.198], [2.139, 1.494, 8.308], [9.651, 3.763, 15.309], [1.559, 10.446, 6.238], [0.854, 8.833, 11.559], [0.732, 6.16, 5.97], [6.57, 6.749, 5.689], [5.223, 7.976, 8.913], [3.713, 6.039, 5.861], [9.44, 8.628, 7.525], [3.912, 6.239, 7.465], [4.914, 2.981, 10.426], [4.298, 9.302, 9.096], [2.156, 4.105, 12.035], [8.556, 4.02, 8.286], [9.779, 0.637, 7.474], [6.416, 0.28, 17.174], [9.737, 3.058, 16.837], [2.232, 6.563, 5.468], [2.286, 1.122, 10.908], [5.445, 5.325, 9.398], [8.8, 8.598, 12.102], [8.295, 3.204, 9.628], [9.891, 8.612, 10.913], [7.074, 5.351, 5.038], [8.817, 5.601, 8.609], [8.016, 1.205, 11.313], [9.993, 3.36, 5.801], [0.497, 5.023, 10.007], [3.082, 8.892, 10.091], [3.708, 4.437, 5.513], [0.725, 10.019, 9.2], [3.584, 1.677, 6.121], [9.268, 2.956, 12.181], [7.146, 3.866, 5.707], [2.971, 4.575, 9.59], [3.205, 8.448, 12.752], [8.878, 9.648, 9.909], [2.392, 8.21, 11.411], [5.812, 2.971, 5.476], [0.975, 2.812, 18.752], [1.073, 6.64, 22.708], [8.076, 6.64, 22.701], [4.576, 0.021, 21.23], [6.325, 2.685, 22.331], [8.076, 0.023, 21.232], [6.326, 4.156, 20.938], [9.828, 6.684, 20.745], [9.825, 2.685, 22.337], [4.428, 8.061, 18.536], [4.738, 9.535, 17.182], [8.144, 2.75, 18.846], [3.269, 1.867, 15.375], [6.327, 6.684, 20.745], [9.826, 4.156, 20.947], [4.601, 4.221, 17.259], [9.844, 5.44, 17.479], [4.346, 3.611, 15.212], [8.097, 9.502, 17.491], [8.076, 5.271, 21.228], [8.072, 3.833, 22.758], [1.202, 5.498, 19.145], [1.076, 5.273, 21.233], [7.994, 4.283, 17.528], [4.552, 0.264, 19.064], [9.22, 7.882, 16.786], [1.077, 4.312, 17.416], [2.737, 1.521, 18.638], [9.597, 0.328, 16.902], [8.498, 0.286, 13.6], [2.822, 1.436, 20.748], [2.824, 9.409, 20.947], [9.862, 1.521, 18.578], [1.076, 0.335, 19.095], [4.907, 0.59, 14.82], [1.074, 0.023, 21.234], [6.327, 1.433, 20.748], [6.302, 6.95, 18.636], [2.822, 6.687, 20.75], [4.115, 1.983, 12.879], [4.576, 5.272, 21.229], [8.382, 4.786, 15.382], [4.577, 6.638, 22.703], [8.082, 8.116, 19.017], [9.825, 9.407, 20.942], [4.576, 3.83, 22.756], [4.628, 5.524, 19.016], [6.326, 9.405, 20.941], [6.297, 1.683, 18.631], [6.481, 8.267, 16.991], [7.887, 5.549, 19.098], [1.075, 1.39, 22.708], [6.37, 5.67, 16.99], [9.876, 7.055, 18.587], [2.825, 2.685, 22.334], [8.146, 0.259, 19.115], [8.074, 9.082, 22.758], [1.072, 9.083, 22.759], [1.211, 7.862, 18.104], [6.342, 3.119, 17.132], [2.807, 6.808, 18.684], [2.824, 7.935, 22.335], [4.576, 9.08, 22.757], [1.076, 3.833, 22.761], [1.618, 1.496, 14.352], [8.076, 1.39, 22.707], [3.905, 8.581, 15.65], [4.575, 1.388, 22.702], [2.826, 4.158, 20.944], [9.825, 1.436, 20.751], [6.326, 7.934, 22.331], [9.824, 7.934, 22.331], [1.996, 2.236, 12.552], [6.924, 10.157, 10.926], [4.49, 9.221, 13.936], [4.482, 2.793, 18.712], [2.802, 5.572, 17.053], [3.193, 0.493, 16.877], [2.676, 2.958, 16.987], [7.712, 6.925, 15.785], [10.322, 0.646, 15.061], [10.267, 9.234, 14.337], [1.409, 7.599, 15.409], [4.28, 1.233, 10.912], [0.613, 4.435, 15.25], [9.24, 2.389, 14.482], [4.804, 4.478, 12.876], [5.668, 10.408, 12.473]]}, "run_times": ["melt and quench of 2 cells with the learned potential PET-MAD, 64 runs (160 atoms): 1,922 to 4,741 s each on 4 vCPUs (AMD EPYC, Intel Xeon).", "r²SCAN relaxation, 128 runs (160 atoms): 96 to 1,049 s each on 16 vCPUs (AMD EPYC, Intel Xeon).", "HSE06 single point, 4 runs (160 atoms): 416 to 700 s each on 16 vCPUs (AMD EPYC, Intel Xeon)."]}